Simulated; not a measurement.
{"formula": "HfSe3", "space_group": "Cmcm", "property": "spin–orbit splittings at the band edges", "method": {"name": "r²SCAN with spin–orbit coupling", "program": "dft", "known_error": "In our tests on 11 semiconductors with no atom heavier than tellurium, r²SCAN's split-off energies were typically 5% under the measured ones (in Carrier and Wei, arXiv:cond-mat/0403409), while its gaps are usually too narrow, and its spin splittings have had only one test against measurement (Sakano et al., arXiv:1205.3005)."}, "notes": ["The bands, and so the gap, were made self-consistent with spin–orbit coupling, with no atom moved.", "The crystal has an inversion, which with time reversal keeps every level twofold, so no band's spins are split.", "Coordinates of k are in the reciprocal axes of the conventional cell."], "caution": "The crystal's structure or ground state is in some doubt; see the notes after the results.", "structure": {"cell": {"a": 5.403, "b": 19.08, "c": 3.726}, "sites": [["Hf", "4c", 0, 0.1731, 0.25], ["Se", "4c", 0, 0.7239, 0.25], ["Se", "8g", 0.2185, 0.9113, 0.25]], "relaxed_in": "r²SCAN+rVV10", "starting_structure": "a calculated one from the Alexandria database"}, "values": {"r²SCAN_gap_without_the_coupling_eV": 0.38, "r²SCAN_gap_with_the_coupling_eV": 0.32, "valence_top_at": "zone-boundary point k = (0, 1, 0)", "conduction_bottom_at": "near k = (0.49, 0.02, 0)", "valence_spin_splitting_meV": 0, "valence_spin_splitting_coefficient_α_eV_Å": 0, "conduction_spin_splitting_meV": 0, "conduction_spin_splitting_coefficient_α_eV_Å": 0}, "measured": ["Measured on HfSe3 (P21/m): band gap 1.02 eV.", "Measured on HfSe3 (ZrSe3 type, P21/m): optical gap 1.02 eV (diffuse reflectance spectroscopy)."], "ground_state": {"method": "r²SCAN+rVV10", "program": "dft", "energy_above_hull_meV_per_atom": 7, "magnetic_order": "none"}, "notes_on_the_results": {"notes": ["Without the coupling, neither edge is a threefold level that lies clear of the other bands, so no split-off energy is given.", "The remaining notes are on the crystal's structure and ground state.", "The crystal lies 7 meV per atom above another structure of this formula, one from the Materials Project in space group P2_1/m.", "In r²SCAN+rVV10, a gap as narrow as this crystal's is often half the real one, or less."]}, "run_times": {"this_property": ["r²SCAN single point, 2 runs (8 atoms): 9 s (48 k-points) and 15 s (192 k-points) on 4 vCPUs (AMD EPYC).", "r²SCAN single point with band energies, 4 runs (8 atoms, 120 k-points): from 7 s (bands at 11 k-points) to 15 s (bands at 127 k-points) on 4 vCPUs (AMD EPYC), summing to 40 s.", "r²SCAN+SOC single point with band energies (8 atoms, 80 k-points, with a search for the band edges over many further k-points): 18 s on 16 vCPUs (AMD EPYC).", "Together these used 9.1 vCPU-minutes."]}}